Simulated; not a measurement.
{"property": "capture of carriers at a defect's level", "host": "monoclinic HfO₂", "formula": "HfO2", "space_group": "P2_1/c", "defect": "C on a site of O next to Ca on a site of Hf", "symbol": "C_O–Ca_Hf", "level": "(+3/+2)", "lies_on": "site 2 of O's 2 kinds (3 Hf at a mean 2.08 Å in the crystal)", "method": "Every value is calculated by DFT, and not measured, in our plane-wave PAW DFT code. Each is under its method's name: the screened hybrid HSE06; DD-r²SCAN, which is r²SCAN with a share of 1/ε∞ = 0.22 of unscreened exact exchange; the middle-range hybrid HISS; or plain r²SCAN, whose gap is too narrow. The cell has 144 sites, on r²SCAN's lattice, with one mean-value k-point and smooth cutoffs centred on 510 eV (HSE06 and HISS) and 540 eV (DD-r²SCAN and r²SCAN). Each charge's start came from a search of many sites, shapes and spins in r²SCAN and HSE06, on an earlier build. HSE06 relaxed those starts. To find two states that a downhill path joins, one charge's structure is then given the other charge and relaxed. Each method relaxed both states at those spins, and followed each along the line through the minima, with closed shells kept unpolarised. Lower electronic states were searched for at both minima's structures, and not at the other points. The points take a looser SCF tolerance than the default, which moved a test's energy by under 0.2 meV. Where the carrier leaves its orbital on the defect, the difference of the two curves is extended as a straight line. Levels have Kumagai and Oba's correction (Phys. Rev. B 89, 195205), and count from that method's own band edges. The ions beyond the cell are added, as a second vibration that a point charge displaces, to the relaxation energies, Huang–Rhys factors, light, barriers and cross-sections. Cross-sections follow Alkauskas, Yan and Van de Walle (Phys. Rev. B 90, 075202), on each method's anharmonic curves. All take HSE06's electron–phonon coupling with the bands within 26 meV of the edge, uncorrected for the cell's charge, and a point charge's Sommerfeld factor at HSE06's harmonic mean mass. That analysis is by our own code. There is no spin–orbit coupling, dispersion term, vibrational entropy or narrowing of the gap by vibrations.", "lab_check": {"result": "This kind missed most of the marks that were set before it was compared with measurements. Only its levels passed. The figures are HSE06's, mostly for Si, Ge and GaN, and no gate oxide or silicon nitride was checked.", "levels": "Passed in HSE06 and DD-r²SCAN, and missed in the other two. 55 of 57 were found, and missed by 0.13 eV on average (10% of the gap), and by up to 0.67. DD-r²SCAN's missed by 0.13, HISS's by 0.18 and r²SCAN's by 0.28. Differences within a host missed by 0.14 eV, which is 90% of their mean size, though those over 0.2 eV had the right sign in 93% of pairs. The only three in oxides (Ga₂O₃ and ZnO) were all about 0.4 eV too shallow (34 to 71% of their depth). HSE06's gaps of GaN and AlN are 8% too narrow, and the other hybrids' 5 to 16% too wide. Oxides' gaps may be further off.", "relaxation_energies": "Missed. 20 were too large by 0.17 eV on average (53% of the measured mean), as an offset and not a factor, and the other hybrids' were larger still. In GaN about 0.07 eV of that comes from how the measured ones are defined. Changes within a host were good to 28%, and those over 0.1 eV had the right sign in 96% of pairs. Ten phonon energies were 37% too low, largely as they leave out the ions beyond the cell.", "light": "Missed. All 16 energies were too low, by 0.45 eV on average (17%; DD-r²SCAN's missed by 12% and HISS's by 11%) and by up to 1.3 in ZnO, though changes over 0.2 eV within a host all had the right sign. Ten widths in GaN were within 11% on average, but their order was unreliable.", "cross_sections": "Missed badly. 30 of 44 got a value. The 16 that release under three times their relaxation energy were off by a median factor of 10, and by up to 10⁵. The other 14 were off by a median factor of about 6,000, and by up to 10¹⁰ or more, nearly all too low, as were all 7 at attractive centres.", "barriers": "Missed. The cross-sections' own had a value for only 11, which missed by 0.02 eV on average, or as much as their size. Of the 16 classical barriers on the curves, 8 were under 0.1 eV, and the rest were 0.12 to 2.3 eV. So a high barrier or a small cross-section here doesn't show that the real capture is slow."}, "known_error": "A random sample, of 69 levels of 25 defects, was repeated in HSE06 in a cell about twice as large, at one k-point. In gaps over 2 eV the levels moved by 0.3% of the gap on average, the relaxation energies by 1.5% of their mean and the barriers by 5% of theirs. In narrower gaps those were 1.3%, 7% and 27%, the last mostly in a few cases. Cross-sections typically moved under twofold, but at worst by over 10⁵ (in Ge). By the later, fuller set of those repeats, about one in nine distances between the minima, and one in seven Huang–Rhys factors, moved by 10% or more. Searching 26 crossings in all coordinates changed their barriers by about 20% of their mean, and lowered 5 by over 0.1 eV. In a small cell, VASP's HSE06 repeated 172 sums of the two relaxation energies to 0.3% of their mean in the wider gaps, and to 0.5% in the narrower. In one more it ended in another electronic state, and was 55% higher. A barrier that rests on an extended curve is rough. Searching 61 defects again, with three times the random moves, found a lower state at 7 of their 183 stable charges (4%).", "definitions": "Q is the mass-weighted distance along the straight line from the higher charge's minimum (x = 0) to the lower's (x = 1). A charge's relaxation energy is its energy at the other's structure above its own minimum. Its phonon energy is from the cell's curvature along Q about that minimum, and its Huang–Rhys factor counts the phonons in its relaxation. A barrier on the curves is the least classical energy at which the two states meet, with the carrier at its band's edge. Tunnelling or a crossing off the line can make a real activation energy far lower, and a repulsive centre's field adds to it. Marcus's is (released − λ)²/4λ, for the mean relaxation energy λ, where the two are within twofold. A capture is inverted if it releases more than the final charge's relaxation energy. Light's energies are vertical ones, between the level and that band's edge. They're given where they lie in the gap and both charges keep the carrier on the defect, and don't show that it glows. A width is at half height, for a Gaussian. It takes one vibration along the line for all those in the cell, and so is narrower than they would give wherever soft and stiff ones both take part. A cross-section is for direct capture by many phonons alone, into one final structure, and is the coefficient over √(3kT/m), with the density-of-states mass. It leaves out capture through excited or hydrogen-like states, other vibrations, Auger capture and light, so a real one can be far larger. The carrier is taken to be in its band, though many oxides trap holes by themselves. A host's atom between the sites, with an empty site beside it, has sometimes just swung aside by about 1 Å, with its bonds whole. A small v is a vacancy.", "notes_with_values_in_HSE06_unless_they_name_another_method": ["In this host HSE06 traps a hole with no defect, about 0.11 eV from its band's edge. So a defect binds one only by as much as its level is deeper than that.", "Some of these results are doubtful; see the notes after them."], "band_gap_eV": {"HSE06": 5.72, "DD-r²SCAN": 6.58, "HISS": 6.58, "r²SCAN": 4.59}, "level_above_valence_band_eV": {"HSE06": 1.27, "DD-r²SCAN": 1.67, "HISS": 1.82, "r²SCAN": 0.43}, "distance_between_the_minima_u½Å": {"HSE06": 4.75, "DD-r²SCAN": 4.78, "HISS": 4.82, "r²SCAN": 4.65}, "longest_move_of_an_atom_Å": {"HSE06": 0.53, "DD-r²SCAN": 0.53, "HISS": 0.54, "r²SCAN": 0.51}, "part_of_each_relaxation_energy_from_ions_beyond_the_cell_eV": 0.28, "states": [{"charge": 3, "net_spin_μB": 1, "structure_in_HSE06": "One C lies between the sites, with 3 O at 1.31 to 1.41 Å, 2 Hf at 2.54 to 2.56 Å and 1 Ca at 2.77 Å. One Ca lies on a 7-fold site of Hf, with 6 O at 2.22 to 2.30 Å and 1 C at 2.77 Å. A 3-fold site of O is empty, 1.56 Å from the C and 2.21 Å from the Ca. Those two atoms are 2.77 Å apart. Of the host's other atoms, these have drawn apart: Hf–O from 2.14 to 3.15 Å.", "relaxation_is_a_rough_one_from_an_extended_curve_in": "HSE06 and r²SCAN", "relaxation_energy_eV": {"HSE06": 1.89, "DD-r²SCAN": 1.85, "HISS": 2.15, "r²SCAN": 1.62}, "phonon_energy_meV": {"HSE06": 60, "DD-r²SCAN": 60, "HISS": 65, "r²SCAN": 55}, "Huang_Rhys_factor": {"HSE06": 30.0, "DD-r²SCAN": 29.0, "HISS": 32.0, "r²SCAN": 28.0}}, {"charge": 2, "net_spin_μB": 0, "structure_in_HSE06": "One C lies between the sites, with 2 O at 1.28 to 1.32 Å, 3 Hf at 2.45 to 2.78 Å and 1 Ca at 2.52 Å. One Ca lies on a 7-fold site of Hf, with 6 O at 2.19 to 2.34 Å and 1 C at 2.52 Å. A 3-fold site of O is empty, 1.20 Å from the C and 2.28 Å from the Ca. Those two atoms are 2.52 Å apart. Of the host's other atoms, these have drawn apart: Hf–O from 2.14 to 3.10 Å.", "relaxation_energy_eV": {"HSE06": 2.02, "DD-r²SCAN": 2.14, "HISS": 2.15, "r²SCAN": 2.02}, "phonon_energy_meV": {"HSE06": 38, "DD-r²SCAN": 39, "HISS": 40, "r²SCAN": 37}, "Huang_Rhys_factor": {"HSE06": 49.0, "DD-r²SCAN": 51.0, "HISS": 50.0, "r²SCAN": 50.0}}], "electron_capture": {"reaction": "C_O–Ca_Hf(+3) + e⁻ → C_O–Ca_Hf(+2)", "centre": "attractive", "energy_released_eV": {"HSE06": 4.45, "DD-r²SCAN": 4.91, "HISS": 4.76, "r²SCAN": 4.16}, "barrier_on_the_curves_eV": {"HSE06": "over 2.5", "DD-r²SCAN": "over 2.5", "HISS": "over 2.5"}, "Marcus's_barrier_eV": {"HSE06": 0.8, "DD-r²SCAN": 1.06, "HISS": 0.79, "r²SCAN": 0.75}, "emitted_light_eV": {"HSE06": 2.43, "DD-r²SCAN": 2.77, "HISS": 2.6, "r²SCAN": 2.14}, "its_width_at_0_K_eV": {"HSE06": 0.47, "DD-r²SCAN": 0.48, "HISS": 0.49, "r²SCAN": 0.47}, "doubts_on_the_cross_section": "An attractive centre often captures much faster through its hydrogen-like states.", "direct_multiphonon_cross_section_at_300_K_cm²": {"HSE06": "under 1e-24", "DD-r²SCAN": "under 1e-24", "HISS": "under 1e-24", "r²SCAN": "under 1e-24"}, "in_HSE06": {"coupling_eV_per_u½Å": 0.021, "coupling_taken_at": "C_O–Ca_Hf(+3)", "Sommerfeld_factor_at_300_K": 31.0}}, "hole_capture": {"reaction": "C_O–Ca_Hf(+2) + h⁺ → C_O–Ca_Hf(+3)", "centre": "repulsive", "energy_released_eV": {"HSE06": 1.27, "DD-r²SCAN": 1.67, "HISS": 1.82, "r²SCAN": 0.43}, "barrier_rests_on_an_extended_curve_in": "HSE06 and r²SCAN", "barrier_on_the_curves_eV": {"DD-r²SCAN": 0.02, "HISS": 0.04}, "Marcus's_barrier_eV": {"HSE06": 0.06, "DD-r²SCAN": 0.01, "HISS": 0.01, "r²SCAN": 0.27}, "absorbed_light_that_frees_the_carrier_eV": {"HSE06": 3.29, "DD-r²SCAN": 3.81, "HISS": 3.97, "r²SCAN": 2.45}, "no_cross_section": "No usable electron–phonon coupling was obtained."}, "agreement_between_methods": {"the_level_lies": {"in the gap's lower half": "HSE06, DD-r²SCAN, HISS and r²SCAN"}, "the_lower_barrier_on_the_curves_is": {"the hole's": "HSE06, DD-r²SCAN, HISS and r²SCAN"}, "the_electron's_capture_is": {"inverted": "HSE06, DD-r²SCAN, HISS and r²SCAN"}, "the_hole's_capture_is": {"not inverted": "HSE06, DD-r²SCAN, HISS and r²SCAN"}, "range_of_λ_among_the_hybrids_as_percent_of_its_mean": 10}, "atoms_in_HSE06": {"orbital_that_takes_the_carrier": "By Löwdin's projections at x = 0.4 and one k-point, which can make like atoms differ, it has 36% on C1 (mostly p), 13% on O1 (mostly p), 12% on Hf1 (mostly d), 11% on O2 (mostly p) and 7% on O3 (mostly p), and 2% on the half of the atoms that is furthest from the defect.", "bonds_and_near_distances_that_change_most_Å_from_+3_to_+2": ["O3–C1 1.406 → 2.292", "O3–Hf5 2.753 → 2.156", "Hf2–C1 3.020 → 2.748", "C1–Ca1 2.767 → 2.521", "Hf3–C1 2.559 → 2.779", "O3–Hf4 2.366 → 2.211"], "columns": "atom | place at x = 0, in Å from the defect's middle | move to x = 1, in Å | moments at x = 0 and 1, in μB | Bader charges likewise", "nearest_atoms": ["C1 | 1.16 -0.14 -0.58 | -0.39 0.12 0.09 | 0.35 0.00 | 1.60 1.13", "Ca1 | -1.24 -0.73 0.67 | -0.09 0.00 0.06 | 0.02 0.00 | 1.58 1.57", "O1 | 0.98 -1.13 0.27 | -0.06 0.04 -0.08 | 0.13 0.00 | -1.30 -1.34", "O2 | 0.48 -0.14 -1.75 | 0.03 -0.02 -0.04 | 0.12 0.00 | -1.29 -1.33", "O3 | 2.50 0.22 -0.82 | 0.47 0.16 -0.18 | 0.09 0.00 | -1.28 -1.38", "O4 | -2.28 -2.27 1.87 | -0.03 -0.02 0.02 | 0.00 0.00 | -1.39 -1.39", "O5 | -1.82 -2.21 -0.90 | 0.01 0.00 0.01 | 0.00 0.00 | -1.39 -1.40", "O6 | -0.21 0.16 2.46 | -0.03 -0.03 0.03 | 0.00 0.00 | -1.37 -1.37", "Hf1 | 1.94 2.10 0.33 | -0.02 -0.09 -0.10 | 0.13 0.00 | 2.67 2.70", "Hf2 | -0.77 1.69 -2.01 | 0.01 0.00 0.01 | 0.03 0.00 | 2.74 2.73", "O7 | -2.78 0.55 1.73 | -0.03 0.02 0.02 | 0.00 0.00 | -1.40 -1.40", "O8 | -2.17 0.53 -1.03 | -0.01 -0.01 0.00 | 0.00 0.00 | -1.41 -1.41", "O9 | 1.02 2.52 -1.56 | 0.02 0.01 -0.08 | 0.01 0.00 | -1.38 -1.37", "Hf3 | 2.40 -1.25 -2.53 | 0.02 0.08 0.12 | 0.02 0.00 | 2.73 2.76", "O10 | 1.19 -2.73 -1.83 | 0.03 -0.02 -0.01 | 0.01 0.00 | -1.34 -1.35", "Hf4 | 4.04 -0.70 0.71 | 0.01 0.07 -0.08 | 0.00 0.00 | 2.78 2.77", "O11 | 5.02 0.86 -0.15 | 0.18 0.02 0.07 | 0.00 0.00 | -1.37 -1.35", "Hf5 | 4.56 1.57 -2.04 | -0.06 -0.05 0.05 | 0.00 0.00 | 2.76 2.77"]}, "curves_in_HSE06": {"columns": "x | Q in u½Å | the cell's energy in eV above its own minimum, of C_O–Ca_Hf(+3) | of C_O–Ca_Hf(+2). Brackets mark a point that the curve leaves out, as one charge's electrons are changing their state there or before it, and a dash one that wasn't obtained.", "points": ["-0.37 | -1.76 | 2.673 | 5.650", "-0.30 | -1.41 | 1.445 | 4.178", "-0.21 | -1.01 | 0.609 | 3.057", "-0.18 | -0.87 | 0.424 | 2.774", "0.00 | 0.00 | 0.000 | 1.739", "0.20 | 0.95 | 0.214 | 1.273", "0.40 | 1.90 | 0.561 | 0.895", "0.60 | 2.85 | 0.877 | 0.481", "0.80 | 3.80 | 1.176 | 0.139", "1.00 | 4.75 | (1.492) | 0.000", "1.21 | 5.74 | (1.822) | 0.190", "1.36 | 6.47 | – | 0.630", "1.52 | 7.22 | – | 1.436", "1.67 | 7.95 | – | 2.646"]}, "host_crystal": {"primitive_cell_Å": ["5.1136 0.0000 -0.0068", "0.0000 5.1816 0.0000", "-0.8647 0.0000 5.2237"], "supercell_matrix": [[-1, 2, -1], [1, 2, 1], [2, -1, -1]], "nearest_image_Å": 12.4, "means_over_directions_in_r²SCAN": {"optical_permittivity": 4.55, "static_permittivity": 17.6, "mean_longitudinal_optical_phonon_meV": 83}, "masses_of_one_band_and_valley_in_HSE06": {"electron": {"density_of_states": 1.6, "harmonic_mean": 1.3}, "hole": {"density_of_states": 3.1, "harmonic_mean": 2.7}}}, "notes_on_the_results": {"notes_with_values_in_HSE06_unless_they_name_another_method": ["This C_O–Ca_Hf(+3) lies 0.61 eV above the lowest that was found at that charge, and so is metastable. The level between the two charges' lowest states is at 1.88 eV from the valence band's edge.", "In C_O–Ca_Hf(+3), C has left its site.", "C_O–Ca_Hf(+3) is never the lowest charge (a negative U), by at least 0.62 eV: +4 and +2 are equal at 2.50 eV from the valence band's edge.", "In C_O–Ca_Hf(+2), C has left its site.", "In HSE06, DD-r²SCAN and HISS the bound on the electron's barrier holds only on this straight line. Two parabolas with the mean relaxation energy would cross at under half that height, so a bent path may be far lower."]}, "run_times": ["HSE06 relaxation and search for lower electronic states in our DFT code, 4 runs (144 atoms): 33 to 58 s each on one H100.", "HSE06 in our DFT code: both charges' relaxations, the points of both curves, and the searches for lower electronic states (144 atoms): 251 s on one H100.", "HSE06 relaxation of the perfect supercell, and band edges in the primitive cell, in our DFT code (144 atoms): 19 s on one H200.", "HSE06 electron–phonon couplings with the band edges in our DFT code (144 atoms): 146 s on one H100.", "DD-r²SCAN in our DFT code: both charges' relaxations, the points of both curves, and the searches for lower electronic states (144 atoms): 313 s on one H100.", "DD-r²SCAN relaxation of the perfect supercell, and band edges in the primitive cell, in our DFT code (144 atoms): 17 s on one H200.", "HISS in our DFT code: both charges' relaxations, the points of both curves, and the searches for lower electronic states (144 atoms): 303 s on one H100.", "HISS relaxation of the perfect supercell, and band edges in the primitive cell, in our DFT code (144 atoms): 49 s on one H200.", "r²SCAN in our DFT code: both charges' relaxations, the points of both curves, and the searches for lower electronic states (144 atoms): 1,462 s on 32 vCPUs (Intel Xeon 6975P-C).", "r²SCAN relaxation of the perfect supercell, and band edges in the primitive cell, in our DFT code (144 atoms): 20 s on 32 vCPUs (AMD EPYC)."]}